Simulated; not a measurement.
{"formula": "ZrS2", "space_group": "P6_3mc", "property": "core-level binding energy in X-ray photoemission", "of": {"line": "Zr 3d5/2"}, "method": {"name": "HSE06 without the valence electrons' spin–orbit coupling, with a core electron taken out of one atom in a supercell of 54 atoms, and the valence electrons relaxed (ΔSCF)", "program": "dft", "known_error": "In our tests without moments, this calculation in HSE06 put 15 measured lines of elements past Ti too low by 0.4 to 2.8 eV, so only differences between one element's crystals should be set against measurements."}, "notes": ["The hole leaves the supercell charged. The DFT code adds 0.23 eV for its periodic images, with the electrons' permittivity of 4.7 to 9.4 that it gives in r²SCAN.", "Counted from the valence band's top, an energy tells as much of that top as of the atom's charge, and a spectrum that is counted from the Fermi level would lie higher.", "The energies are the calculation's own, with no measured line to set their scale. In the supercell, the DFT code's search for a lower state of the electrons was off. Satellites, vibrations and surfaces are left out.", "The remaining notes are on the crystal's structure and ground state.", "The gap in r²SCAN+rVV10 is typically 20 to 30% too narrow, by our tests."], "values": {"binding_energy_from_the_valence_band_top_eV": 179.25, "counted_from": "the valence band's top"}, "structure": {"cell": {"a": 3.677, "c": 11.854}, "sites": [["Zr", "2b", "1/3", "2/3", 0], ["S", "2a", 0, 0, 0.1216], ["S", "2b", "1/3", "2/3", 0.3785]], "relaxed_in": "r²SCAN+rVV10", "starting_structure": "a calculated one from the Open Quantum Materials Database"}, "ground_state": {"method": "r²SCAN+rVV10", "program": "dft", "energy_above_hull_meV_per_atom": 0, "magnetic_order": "none"}, "notes_on_the_results": {"notes": ["The same calculation in plain r²SCAN gives 180.72 eV. Part of that difference is the core's own, and alike in all of the element's crystals."]}, "run_times": {"this_property": ["HSE06 single point (6 atoms, 72 k-points): 10 s on 16 vCPUs (AMD EPYC).", "r²SCAN DFPT permittivity and Born charges with their ground state (6 atoms, 192 k-points, 576-point k-mesh for the density and further k-points of its own for the field's response): 59 s on 4 vCPUs (AMD EPYC).", "pydefect, image-charge correction: 2 s on 4 vCPUs (AMD EPYC).", "HSE06 ΔSCF core-level binding energy from a ground state and a spin-polarised core-hole run (54 atoms, 2×2×2 k-mesh): 12 min on 32 vCPUs (AMD EPYC).", "r²SCAN+rVV10 single point (6 atoms, 72 k-points): 5 s on 4 vCPUs (AMD EPYC).", "r²SCAN single point (6 atoms, 72 k-points): 6 s on 4 vCPUs (AMD EPYC).", "r²SCAN ΔSCF core-level binding energy from a ground state and a spin-polarised core-hole run (54 atoms, 2×2×2 k-mesh): 35 s on 16 vCPUs (AMD EPYC).", "Together these used 6.9 vCPU-hours."]}}